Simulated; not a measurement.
{"formula": "BaMg12Au6", "space_group": "R-3m", "property": "optical response and colour of a metal", "method": {"name": "r²SCAN", "program": "dft", "known_error": "In our tests on 21 metals, its reflectance near 633 nm missed the measured one by 4 percentage points in the median, but by 19 to 28 in copper, TiN and AuAl₂, and in an earlier test by 38 in VN."}, "notes": ["The spectrum is that of independent particles, without local fields or spin–orbit coupling. The free electrons' damping isn't calculated, but taken as 0.1 eV. The transitions between bands are smeared by 0.1 eV, and their lifetimes, which would smooth peaks and dips, are left out.", "A reflectance is a flat surface's at normal incidence, and the colour is that of its mirror reflection in daylight. They and ε are means over polarisations. The film is free-standing and has that mean ε, and the sunlight is AM1.5G. The sphere is far smaller than the wavelength, and a value for a range is a mean over photon energy.", "r²SCAN puts the filled d bands of Au too high, so any transitions from them begin too low, in a true metal by some tenths of an eV.", "The lowest plasmon is taken as the first energy at which ε₁ rises through zero with an ε₂ under 2, or under 5 if that zero is sharp. The strongest peak of energy loss can lie far higher. Over 8 eV ε₁ often grazes zero, so the plasmon can be many eV wide, and another zero could have counted. Its energy hasn't been tested against measurement."], "values": {"unscreened_plasma_energy_of_free_electrons_eV": 4.16, "polarisation_of_plasmon_and_onset": "none, as they are those of the mean ε", "lowest_plasmon_eV": 9.13, "interband_onset_eV": null, "reflectance_percent": {"450 nm": 72, "550 nm": 75, "633 nm": 73, "650 nm": 73}, "permittivity_at_633_nm": {"ε1": -16, "ε2": 18}, "interband_ε2": {"0.5 eV": 108, "0.75 eV": 52, "1 eV": 46, "1.25 eV": 38, "1.5 eV": 22, "2 eV": 17, "3 eV": 5.8, "5 eV": 2.6}, "plasmonic_quality_−ε1/ε2_at_633_nm": 0.93, "colour_CIELAB": {"L*": 89, "a*": -1, "b*": 1, "C*": 2}, "sunlight_absorbed_by_an_opaque_piece_percent": 24, "daylight_through_a_10_nm_film_percent": 26, "width_of_hyperbolic_range_eV": 0.0, "absorption_of_a_small_sphere_in_water_um2_per_um3": {"400 to 700 nm": 17, "700 to 1350 nm": 3.4}, "mean_interband_ε2_from_800_to_2500_nm": 47}, "structure": {"cell": {"a": 12.332, "c": 9.698}, "sites": [["Ba", "3a", 0, 0, 0], ["Mg", "18g", 0.3762, 0, 0.5], ["Mg", "18h", 0.0905, 0.9095, 0.3517], ["Au", "18h", 0.146, 0.854, 0.607]], "relaxed_in": "r²SCAN", "starting_structure": "a calculated one from the Alexandria database"}, "ground_state": {"method": "r²SCAN", "program": "dft", "energy_above_hull_meV_per_atom": 33, "magnetic_order": "none"}, "notes_on_the_results": {"notes": ["The free electrons' plasma energy is 4.16 eV (4.1 across c and 4.2 along c). With the transitions between bands, the lowest plasmon lies at 9.13 eV, where the mean ε₁ rises through zero and ε₂, with the free electrons' part, is 1.0.", "The mean ε₂ of the transitions between bands is already over 1 at 0.3 eV, the lowest energy that is looked at, so no onset is given. A clear window, in which it stays under 1 just above the plasmon, is looked for only where the plasmon lies under 5 eV.", "At 633 nm, depending on the polarisation, it reflects 74% across c and 70% along c, a contrast of 4 points.", "Between 0.5 and 5 eV, a small sphere of it in water absorbs with its most prominent peak at 4.60 eV, where its cross-section for each volume is 178 μm² per μm³ and ε is −3.2 + 2.3i for the polarisation that absorbs most. The sphere's plasmon needs ε₁ near −3.5 and a small ε₂."]}, "run_times": {"this_property": ["r²SCAN single point with independent-particle optics (19 atoms, 175 k-points, 249 bands, k·p interpolation between the k-points): 72 s on 16 vCPUs (Intel Xeon)."]}}